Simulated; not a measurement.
{"property": "XPS core-level shifts at a defect", "host": "bixbyite In₂O₃", "formula": "In2O3", "space_group": "Ia-3", "defect": "N on a site of O next to a vacancy of O", "symbol": "N_O–v_O(+1)", "charge": 1, "series": ["Core-level shifts of N in bixbyite In₂O₃", "Core-level shifts of the host's atoms around a guest on a site of O next to a vacancy of O in bixbyite In₂O₃"], "method": "Every value is calculated by DFT, and not measured, in the plane-wave PAW program VASP 6.6.1. The cell has 160 sites, on a lattice from r²SCAN in our DFT code, with one mean-value k-point, a cutoff of 410 eV and the PAW files In_d, N and O. The start is the lowest state of this charge in an earlier search of many sites, shapes and spins, in r²SCAN and HSE06. Its relaxation is in the meta-GGA r²SCAN, as a closed shell. That state's bonds, charges and core levels are used to choose at most three atoms, within 5.5 Å of the defect. On that structure, r²SCAN, the screened hybrid HSE06 and the GGA PBEsol give each one's binding energy as the difference of two total energies (ΔSCF), without and with a whole core hole. Its electron leaves the cell, the valence electrons relax, and the atoms and the other core electrons are held. The hole has no spin, and there is no spin–orbit coupling. Such an energy holds a constant of the PAW file, so only its shift is given, from a reference in the same supercell. Our own code aligns each cell with the perfect one by its far atoms' core levels, and takes out the potential of a charged defect's images, as Kumagai and Oba's point charges (Phys. Rev. B 89, 195205) in the crystal's calculated static permittivity. Bader charges are from critic2, with the smooth valence density summed in the whole density's basins, so they can differ from all-electron ones. The warm-ups start from neutral atoms' density, which in a charged cell draws a harmless warning from VASP's mixer (BRMIX).", "definitions": "A positive shift is to a higher binding energy. It's that between two peaks of one sample, with one Fermi level, in the limit of few defects. A defect that moves the Fermi level also moves all the peaks together, which isn't counted. A charged defect's own potential is counted, with no screening by free carriers or by a nearby defect of the other sign. The initial-state part is from the Kohn–Sham core level in the ground state, and the screening part is the rest, which is negative where the electrons screen the hole better than at the reference. The final state is the one that an SCF with a closed shell reached, and there are no satellites, widths or intensities. Few atoms lie beside a dilute defect, so a shift doesn't show that its peak could be seen. A small v is a vacancy.", "lab_check": "This method missed its lab check, whose mark was a mean miss of 25%. On 36 shifts of a host's atom with one or two known bonds changed, r²SCAN's mean miss was 0.63 eV, or 56% of the measured shifts' mean size (59% in HSE06 and 52% in PBEsol). Of the 34 that were measured at 0.3 eV or more, it gave 33 the right sign and 1 almost no shift, but it gave the smaller shift of Si–H in silicon the wrong sign. All are lines of O, C, Si, Ge or As, so no metal's line was checked, and none was measured at a lone defect in a bulk crystal. They are of the same bond at a surface, at an interface or in a film, where its strain, screening and charge differ. Our shift was too large in 13 of the 14 where our defect was charged (mostly O–H), and too small in 15 of the 22 where it was neutral. On 6 shifts between two forms of a guest, mostly in heavily doped or implanted samples, r²SCAN's mean miss was 2.55 eV (89%), with every sign right. Most of that miss is from two shifts in SiO₂ between forms of opposite charge, which it made about 2.5 times too large.", "known_error": "In our tests in r²SCAN, a cell about twice as large moved 35 shifts at 16 charged defects by a mean 0.02 eV (1.5% of their mean size) and at most 0.08, and 12 shifts at 6 neutral ones by a mean 0.04 eV (6%) and at most 0.15, at a deep defect in silicon. A cutoff of 600 eV with harder PAW files for the light elements moved 20 shifts by a mean 0.01 eV (0.7%). Like atoms' core levels in the perfect cells differ by up to 0.04 eV, and mostly by under 0.01, so a shift of under 0.1 eV means little. Searching 61 defects again, with three times the random moves, found a lower state at 7 of their 183 stable charges (4%).", "lines": [{"line": "N 1s", "atom": "N1", "which": "the defect's own N", "neighbours_in_r²SCAN": "4 In at 2.10 to 2.23 Å", "Bader_charge_in_r²SCAN_e": -1.46, "against": "the line of N_O(-1) in the same crystal", "shift_eV": {"r²SCAN": 1.35, "HSE06": 1.38, "PBEsol": 1.25}, "agreement_between_methods": "The three methods agree on the sign. They span 0.13 eV, or 10% of their mean size.", "parts_in_r²SCAN_eV": {"initial_state": 1.45, "screening": -0.1}, "alignment_and_images_included_in_r²SCAN_eV": 0.55, "reference_sites_in_r²SCAN": [{"neighbours": "4 In at 2.09 to 2.16 Å", "Bader_charge_e": -1.5}]}, {"line": "In 3d", "atom": "In2", "which": "the In whose bonds the defect changes most, or one of several such, which is on or near a site of its own, 2.1 Å from the nearest part of the defect", "neighbours_in_r²SCAN": "4 O at 2.08 to 2.24 Å and 1 N at 2.10 Å", "Bader_charge_in_r²SCAN_e": 1.73, "against": "the line of In on the same kind of site in the perfect crystal", "shift_eV": {"r²SCAN": 0.33, "HSE06": 0.34, "PBEsol": 0.35}, "shift_from_the_mean_line_of_all_its_sites_eV": {"r²SCAN": 0.34, "HSE06": 0.36, "PBEsol": 0.36}, "agreement_between_methods": "The three methods agree on the sign. They span 0.02 eV, or 6% of their mean size.", "parts_in_r²SCAN_eV": {"initial_state": 0.52, "screening": -0.19}, "alignment_and_images_included_in_r²SCAN_eV": 0.26, "reference_sites_in_r²SCAN": [{"share": 0.25, "neighbours": "6 O at 2.18 Å", "Bader_charge_e": 1.94, "shift_from_the_mean_eV": -0.04}, {"is_this_atom's": true, "share": 0.75, "neighbours": "6 O at 2.13 to 2.23 Å", "Bader_charge_e": 1.93, "shift_from_the_mean_eV": 0.01}]}, {"line": "O 1s", "atom": "O8", "which": "of the O at and around the defect, the one with the largest initial-state shift, which is on or near a site of its own, 2.7 Å from the nearest part of the defect", "neighbours_in_r²SCAN": "4 In at 2.14 to 2.28 Å", "Bader_charge_in_r²SCAN_e": -1.27, "against": "the line of O in the perfect crystal", "shift_eV": {"r²SCAN": 0.78, "HSE06": 0.82, "PBEsol": 0.73}, "agreement_between_methods": "The three methods agree on the sign. They span 0.09 eV, or 12% of their mean size.", "parts_in_r²SCAN_eV": {"initial_state": 0.91, "screening": -0.13}, "alignment_and_images_included_in_r²SCAN_eV": 0.25, "reference_sites_in_r²SCAN": [{"neighbours": "4 In at 2.13 to 2.23 Å", "Bader_charge_e": -1.29}]}], "structure_in_r²SCAN": {"shape": "One N lies on a 4-fold site of O, with 4 In at 2.10 to 2.23 Å. A 4-fold site of O is empty, 2.58 Å from the N.", "largest_force_eV_per_Å": 0.03, "nearest_and_most_shifted_atoms": {"columns": "atom, x, y and z (Å from the defect's middle), Bader charge (e), and initial-state shift (eV; In 3d, N 1s and O 1s) from its own site in the perfect crystal, or for one of the defect's own atoms from its reference", "rows": ["N1 -1.273 -0.218 0.028 -1.46 +1.45", "In2 -0.397 1.226 -1.219 +1.73 +0.52", "In3 0.002 -1.090 1.464 +1.79 +0.35", "In4 -2.404 -1.336 -1.457 +1.87 +0.14", "In5 -2.415 1.147 1.369 +1.88 +0.21", "In6 2.730 1.224 1.549 +1.85 +0.90", "In7 2.771 -1.549 -0.893 +1.86 +0.79", "O8 3.858 -0.191 0.415 -1.27 +0.91", "O9 1.269 -2.426 0.383 -1.28 +0.71", "O10 1.629 -0.240 2.624 -1.27 +0.74", "O11 1.283 2.047 -2.135 -1.28 +0.64", "O12 -1.038 2.600 0.427 -1.28 +0.13", "O13 -1.069 -0.150 -2.842 -1.29 +0.03", "O14 -1.139 0.181 2.913 -1.29 +0.15", "O15 -3.419 -2.465 0.069 -1.28 +0.16", "O16 3.564 2.572 0.100 -1.28 +0.52", "O17 3.582 -0.259 -2.329 -1.28 +0.55", "O18 4.014 -2.994 0.008 -1.28 +0.55"]}, "references": {"N_O(-1)": "One N lies on a 4-fold site of O, with 4 In at 2.09 to 2.16 Å."}, "primitive_cell_Å": ["5.0785 5.0785 5.0785", "5.0785 -5.0785 -5.0785", "-5.0785 5.0785 -5.0785"], "supercell_matrix": [[-1, 1, 0], [-1, -1, -2], [-1, -2, -1]], "nearest_image_Å": 14.4}, "run_times": ["r²SCAN relaxation in VASP, with core levels and a triplet's single point, 2 runs (159 to 160 atoms): 1,158 to 1,202 s each on 16 vCPUs (AMD EPYC).", "r²SCAN relaxation of the perfect cell in VASP, with core levels and Bader charges (160 atoms): 545 s on 16 vCPUs (AMD EPYC).", "r²SCAN single point in VASP, and its Bader charges in critic2, 3 runs (159 to 160 atoms): 356 to 965 s each on 16 vCPUs (AMD EPYC).", "r²SCAN single points without a core hole and with each, in VASP, from a semilocal warm-up, 4 runs (159 to 160 atoms): 1,473 to 2,747 s each on 16 vCPUs (AMD EPYC, Intel Xeon).", "HSE06 single point without a core hole, in VASP, from a semilocal warm-up, 3 runs (159 to 160 atoms): 1,427 to 2,008 s each on 16 vCPUs (AMD EPYC, Intel Xeon).", "HSE06 single point with a core hole, in VASP, from a semilocal warm-up, 7 runs (159 to 160 atoms): 1,408 to 4,252 s each on 16 vCPUs (AMD EPYC, Intel Xeon).", "PBEsol single points without a core hole and with each, in VASP, from a semilocal warm-up, 4 runs (159 to 160 atoms): 307 to 1,432 s each on 16 vCPUs (AMD EPYC).", "PBEsol single point without a core hole, in VASP, from a semilocal warm-up (160 atoms): 215 s on 16 vCPUs (AMD EPYC)."]}